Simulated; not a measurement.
{"formula": "MgMn3Se4", "space_group": "Pmn2_1", "property": "electric field gradients and quadrupole couplings", "method": {"name": "r²SCAN+rVV10", "program": "dft", "known_error": "In our tests on 74 crystals, none a known magnet or with a U, 83 quadrupole couplings lay typically 10% from the measured ones, but small ones can be far off, and in four salts with nearly degenerate d orbitals Fe's Mössbauer splittings were mostly 1.6 to 3 times too large."}, "notes": ["The gradients are for atoms at rest. Vzz is the tensor's principal value of largest size. A coupling is the size of eQVzz/h, for the isotope's tabulated quadrupole moment Q (Stone, IAEA, INDC(NDS)-0833, 2021). A site's number counts its element's sites in the structure's order.", "The remaining notes are on the crystal's structure and ground state.", "Without a U, the gap in r²SCAN+rVV10 of a compound with moments on an open d shell can be several times too narrow.", "r²SCAN+rVV10 can choose the wrong magnetic order, or give one to a crystal that really has none."], "caution": "The crystal's structure or ground state is in some doubt; see the notes after the results.", "values": {"sites": {"Mg": {"Vzz_1e21_V_per_m2": 0.072, "asymmetry": 0.38, "isotope": "25Mg", "quadrupole_coupling_size_MHz": 0.348, "highest_NQR_line_MHz": 0.102}, "Mn1": {"Vzz_1e21_V_per_m2": -0.29, "asymmetry": 0.73, "Vzz_axis": "at 27° to its shortest bond (to Se)", "isotope": "55Mn", "quadrupole_coupling_size_MHz": 2.31, "highest_NQR_line_MHz": 0.64}, "Mn2": {"Vzz_1e21_V_per_m2": -0.37, "asymmetry": 0.64, "isotope": "55Mn", "quadrupole_coupling_size_MHz": 2.96, "highest_NQR_line_MHz": 0.831}, "Se1": {"Vzz_1e21_V_per_m2": -1.66, "asymmetry": 0.16}, "Se2": {"Vzz_1e21_V_per_m2": -1.85, "asymmetry": 0.23}, "Se3": {"Vzz_1e21_V_per_m2": -1.66, "asymmetry": 0.2}}}, "structure": {"cell": {"a": 8.296, "b": 7.153, "c": 6.76}, "sites": [["Mg", "2a", 0, 0.1656, 0], ["Mn", "2a", 0, 0.8319, 0.4991], ["Mn", "4b", 0.2499, 0.3341, 0.4991], ["Se", "2a", 0, 0.1649, 0.3803], ["Se", "2a", 0, 0.8279, 0.8741], ["Se", "4b", 0.2476, 0.6658, 0.374]], "relaxed_in": "r²SCAN+rVV10", "starting_structure": "a calculated one from the Alexandria database"}, "ground_state": {"method": "r²SCAN+rVV10", "program": "dft", "energy_above_hull_meV_per_atom": 32, "magnetic_order": "antiferromagnetic"}, "notes_on_the_results": {"notes": ["By Löwdin's projections, Mn1's d orbitals hold 5.37 electrons, and dxy + dx²−y² − (dxz + dyz)/2 − dz² is −0.01, with z along the axis of Vzz; Mn2's d orbitals hold 5.36 electrons, and dxy + dx²−y² − (dxz + dyz)/2 − dz² is −0.01, with z along the axis of Vzz. These counts move charge from anions to cations, so they compare only between sites with like neighbours, and to about 0.03 electron. A positive imbalance makes Vzz more positive, but uneven p orbitals, which aren't counted, often outweigh it.", "The gradients are those of the magnetic state, whose order, uneven filling of the orbitals or slight distortion can give a site a gradient or an asymmetry that the structure's symmetry forbids. Where it makes a site's atoms differ, the largest is given. Vzz runs from −0.37 to −0.28 at Mn2 and from −1.66 to −1.61 at Se3. An NQR line leaves out the hyperfine field of that order, which would split it.", "The remaining notes are on the crystal's structure and ground state.", "A non-collinear magnetic order, of which none was calculated, is likely to be lower.", "In its magnetic order, a distortion strains the crystal by up to 0.4%, which is averaged out in the structure that is given."]}, "run_times": {"this_property": ["r²SCAN+rVV10 single point with electric field gradients (32 atoms, 54 k-points, spin-polarised): 2.2 min on 16 vCPUs (AMD EPYC).", "r²SCAN+rVV10 single point (32 atoms, 54 k-points, spin-polarised): 2.9 min on 16 vCPUs (AMD EPYC).", "Together these used 82 vCPU-minutes."]}}